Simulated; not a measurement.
{"formula": "Ti3Fe2", "space_group": "P4/mmm", "property": "electric field gradients and quadrupole couplings", "method": {"name": "r²SCAN", "program": "dft", "known_error": "In our tests on 74 crystals, 83 quadrupole couplings of various elements lay typically 10% from the measured ones, and within 25% four times in five, though small ones can be far off."}, "notes": ["The gradients are for atoms at rest. Vzz is the tensor's principal value of largest size. A coupling is the size of eQVzz/h, for the isotope's tabulated quadrupole moment Q (Stone, IAEA, INDC(NDS)-0833, 2021). A site's number counts its element's sites in the structure's order.", "The remaining notes are on the crystal's structure and ground state.", "r²SCAN puts the magnetic metals Cr, Fe and Co too low in energy beside many of their compounds, so one that has been made can seem unstable, most of all where that element is among its competing phases."], "caution": "Some of these results are doubtful; see the notes after them.", "structure": {"cell": {"a": 2.947, "c": 15.582}, "sites": [["Ti", "1a", 0, 0, 0], ["Ti", "1d", 0.5, 0.5, 0.5], ["Ti", "2g", 0, 0, 0.1885], ["Ti", "2g", 0, 0, 0.3766], ["Fe", "2h", 0.5, 0.5, 0.0941], ["Fe", "2h", 0.5, 0.5, 0.2825]], "relaxed_in": "r²SCAN", "starting_structure": "a calculated one from the Alexandria database"}, "values": {"sites": {"Ti1": {"Vzz_1e21_V_per_m2": 0.0}, "Ti2": {"Vzz_1e21_V_per_m2": 1.53, "asymmetry": 0.0, "Vzz_axis": "along c", "isotope": "49Ti", "quadrupole_coupling_size_MHz": 9.13, "highest_NQR_line_MHz": 1.96}, "Ti3": {"Vzz_1e21_V_per_m2": 0.01}, "Ti4": {"Vzz_1e21_V_per_m2": 0.64, "asymmetry": 0.0, "Vzz_axis": "along c", "isotope": "49Ti", "quadrupole_coupling_size_MHz": 3.85, "highest_NQR_line_MHz": 0.824}, "Fe1": {"Vzz_1e21_V_per_m2": -0.4, "asymmetry": 0.0}, "Fe2": {"Vzz_1e21_V_per_m2": -0.22, "asymmetry": 0.0}}}, "ground_state": {"method": "r²SCAN", "program": "dft", "energy_above_hull_meV_per_atom": 26, "magnetic_order": "none"}, "notes_on_the_results": {"notes": ["At Ti3, a coarser mesh of k-points changes the gradient by 289%.", "At Ti1, Vzz is under 0.005 in size, and is counted as zero.", "At Fe1 and Fe2, a coarser mesh of k-points may change the gradient by up to a quarter, or by 0.04 × 10²¹ V/m² where it is small.", "At Ti3 the asymmetry comes out as 0.00, with Vzz along c, and 49Ti's coupling and highest NQR line as 0.031 and 0.007 MHz. Only Vzz is given as a value, and it shows only that the gradient is near zero, since in a metal so small a one may be mostly the k-mesh's noise."]}, "run_times": {"this_property": ["r²SCAN single point with electric field gradients (10 atoms, 3,136 k-points): 32 s on 16 vCPUs (AMD EPYC).", "r²SCAN single point with electric field gradients (10 atoms, 1,350 k-points): 43 s on 4 vCPUs (AMD EPYC).", "Together these used 11 vCPU-minutes."]}}